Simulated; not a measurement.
{"formula": "La3Pd2Pt7", "space_group": "R-3m", "property": "electric field gradients and quadrupole couplings", "method": {"name": "r²SCAN", "program": "our DFT code", "known_error": "These runs use's own PAW data, which differ from the ground state's."}, "notes": ["The gradients are for atoms at rest. Vzz is the tensor's principal value of largest size. A coupling is the size of eQVzz/h, for the isotope's tabulated quadrupole moment Q (Stone, IAEA, INDC(NDS)-0833, 2021). A site's number counts its element's sites in the structure's order.", "Spin–orbit coupling is left out, which can move the gradients at and beside Pt. In our tests it moved some heavy elements' by next to nothing, and Bi's in Bi₂Se₃ by over half."], "caution": "Some of these results are doubtful; see the notes after them.", "values": {"sites": {"La1": {"Vzz_1e21_V_per_m2": 13.9, "asymmetry": 0.0, "isotope": "139La", "quadrupole_coupling_size_MHz": 69.4, "highest_NQR_line_MHz": 14.9}, "La2": {"Vzz_1e21_V_per_m2": 1.27, "asymmetry": 0.0, "isotope": "139La", "quadrupole_coupling_size_MHz": 6.31, "highest_NQR_line_MHz": 1.35}, "Pd": {"Vzz_1e21_V_per_m2": -7.57, "asymmetry": 0.0, "isotope": "105Pd", "quadrupole_coupling_size_MHz": 121, "highest_NQR_line_MHz": 36.3}, "Pt1": {"Vzz_1e21_V_per_m2": -26.0, "asymmetry": 0.0, "Vzz_axis": "along c"}, "Pt2": {"Vzz_1e21_V_per_m2": -26.1, "asymmetry": 0.64, "Vzz_axis": "at 31° to its shortest bond (to Pt)"}}}, "structure": {"cell": {"a": 5.443, "c": 27.073}, "sites": [["La", "3a", 0, 0, 0], ["La", "6c", 0, 0, 0.1389], ["Pd", "6c", 0, 0, 0.3326], ["Pt", "3b", 0, 0, 0.5], ["Pt", "18h", 0.1655, 0.8345, 0.2493]], "relaxed_in": "r²SCAN", "starting_structure": "a calculated one from the Alexandria database"}, "ground_state": {"method": "r²SCAN", "program": "our DFT code", "energy_above_hull_meV_per_atom": 0, "magnetic_order": "none"}, "notes_on_the_results": {"notes": ["By Löwdin's projections in our DFT code, Pt1's d orbitals hold 8.97 electrons, and dxy + dx²−y² − (dxz + dyz)/2 − dz² is +0.12, with z along the axis of Vzz; Pt2's d orbitals hold 8.98 electrons, and dxy + dx²−y² − (dxz + dyz)/2 − dz² is +0.09, with z along the axis of Vzz. These counts move charge from anions to cations, so they compare only between sites with like neighbours, and to about 0.03 electron. A positive imbalance makes Vzz more positive, but uneven p orbitals, which aren't counted, often outweigh it.", "The gradient at Pd, Pt1 and Pt2 is what is left of large parts that cancel. In our repeats of gradients over 0.3 × 10²¹ V/m² that passed our other checks, our DFT code's and VASP's sizes differed by over a quarter at 3 of 36 sites of Pd.", "At La1, La2 and Pd, a coarser mesh of k-points may change the gradient by up to a quarter, or by 0.04 × 10²¹ V/m² where it is small.", "We haven't compared a gradient at Pt1 and Pt2 with measurement, so the known error doesn't cover it."]}, "run_times": {"this_property": ["Our DFT code, r²SCAN single point with electric field gradients (12 atoms, 864 k-points): 65 s on 4 vCPUs (Intel Xeon).", "Our DFT code, r²SCAN single point with electric field gradients on a coarser k-mesh as a check (12 atoms, 500 k-points): 1.8 min on 4 vCPUs (Intel Xeon).", "Our DFT code, r²SCAN single point (12 atoms, 500 k-points): 46 s on 4 vCPUs (AMD EPYC).", "Together these used 15 vCPU-minutes."]}}